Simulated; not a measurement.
{"property": "capture of carriers at a defect's level", "host": "α-Al₂O₃", "formula": "Al2O3", "space_group": "R-3c", "defect": "Fe on a site of Al", "symbol": "Fe_Al", "level": "(-1/-2)", "series": ["Capture at the levels of Fe_Al in α-Al₂O₃", "Capture at the (-1/-2) level of Fe_Al in α-Al₂O₃, alone and with a neighbouring defect", "Capture at the (-1/-2) level of defects on a site of Al in α-Al₂O₃", "Capture at the (-1/-2) level of Fe on a cation's site, in several hosts"], "method": "Every value is calculated by DFT, and not measured, in our plane-wave PAW DFT code. Each is under its method's name: the screened hybrid HSE06; DD-r²SCAN, which is r²SCAN with a share of 1/ε∞ = 0.322 of unscreened exact exchange; the middle-range hybrid HISS; or plain r²SCAN, whose gap is too narrow. The cell has 190 sites, on r²SCAN's lattice, with one mean-value k-point and smooth cutoffs centred on 510 eV (HSE06 and HISS) and 540 eV (DD-r²SCAN and r²SCAN). Each charge's start came from a search of many sites, shapes and spins in r²SCAN and HSE06, on an earlier build. HSE06 relaxed those starts. To find two states that a downhill path joins, one charge's structure is then given the other charge and relaxed. Each method relaxed both states at those spins, and followed each along the line through the minima, with closed shells kept unpolarised. Lower electronic states were searched for at both minima's structures, and not at the other points. The points take a looser SCF tolerance than the default, which moved a test's energy by under 0.2 meV. Where the carrier leaves its orbital on the defect, the difference of the two curves is extended as a straight line. Levels have Kumagai and Oba's correction (Phys. Rev. B 89, 195205), and count from that method's own band edges. The ions beyond the cell are added, as a second vibration that a point charge displaces, to the relaxation energies, Huang–Rhys factors, light, barriers and cross-sections. Cross-sections follow Alkauskas, Yan and Van de Walle (Phys. Rev. B 90, 075202), on each method's anharmonic curves. All take HSE06's electron–phonon coupling with the bands within 26 meV of the edge, uncorrected for the cell's charge, and a point charge's Sommerfeld factor at HSE06's harmonic mean mass. That analysis is by our own code. There is no spin–orbit coupling, dispersion term, vibrational entropy or narrowing of the gap by vibrations.", "lab_check": {"result": "This kind missed most of the marks that were set before it was compared with measurements. Only its levels passed. The figures are HSE06's, mostly for Si, Ge and GaN, and no gate oxide or silicon nitride was checked.", "levels": "Passed in HSE06 and DD-r²SCAN, and missed in the other two. 55 of 57 were found, and missed by 0.13 eV on average (10% of the gap), and by up to 0.67. DD-r²SCAN's missed by 0.13, HISS's by 0.18 and r²SCAN's by 0.28. Differences within a host missed by 0.14 eV, which is 90% of their mean size, though those over 0.2 eV had the right sign in 93% of pairs. The only three in oxides (Ga₂O₃ and ZnO) were all about 0.4 eV too shallow (34 to 71% of their depth). HSE06's gaps of GaN and AlN are 8% too narrow, and the other hybrids' 5 to 16% too wide. Oxides' gaps may be further off.", "relaxation_energies": "Missed. 20 were too large by 0.17 eV on average (53% of the measured mean), as an offset and not a factor, and the other hybrids' were larger still. In GaN about 0.07 eV of that comes from how the measured ones are defined. Changes within a host were good to 28%, and those over 0.1 eV had the right sign in 96% of pairs. Ten phonon energies were 37% too low, largely as they leave out the ions beyond the cell.", "light": "Missed. All 16 energies were too low, by 0.45 eV on average (17%; DD-r²SCAN's missed by 12% and HISS's by 11%) and by up to 1.3 in ZnO, though changes over 0.2 eV within a host all had the right sign. Ten widths in GaN were within 11% on average, but their order was unreliable.", "cross_sections": "Missed badly. 30 of 44 got a value. The 16 that release under three times their relaxation energy were off by a median factor of 10, and by up to 10⁵. The other 14 were off by a median factor of about 6,000, and by up to 10¹⁰ or more, nearly all too low, as were all 7 at attractive centres.", "barriers": "Missed. The cross-sections' own had a value for only 11, which missed by 0.02 eV on average, or as much as their size. Of the 16 classical barriers on the curves, 8 were under 0.1 eV, and the rest were 0.12 to 2.3 eV. So a high barrier or a small cross-section here doesn't show that the real capture is slow."}, "known_error": "A random sample, of 69 levels of 25 defects, was repeated in HSE06 in a cell about twice as large, at one k-point. In gaps over 2 eV the levels moved by 0.3% of the gap on average, the relaxation energies by 1.5% of their mean and the barriers by 5% of theirs. In narrower gaps those were 1.3%, 7% and 27%, the last mostly in a few cases. Cross-sections typically moved under twofold, but at worst by over 10⁵ (in Ge). By the later, fuller set of those repeats, about one in nine distances between the minima, and one in seven Huang–Rhys factors, moved by 10% or more. Searching 26 crossings in all coordinates changed their barriers by about 20% of their mean, and lowered 5 by over 0.1 eV. In a small cell, VASP's HSE06 repeated 172 sums of the two relaxation energies to 0.3% of their mean in the wider gaps, and to 0.5% in the narrower. In one more it ended in another electronic state, and was 55% higher. A barrier that rests on an extended curve is rough. Searching 61 defects again, with three times the random moves, found a lower state at 7 of their 183 stable charges (4%).", "definitions": "Q is the mass-weighted distance along the straight line from the higher charge's minimum (x = 0) to the lower's (x = 1). A charge's relaxation energy is its energy at the other's structure above its own minimum. Its phonon energy is from the cell's curvature along Q about that minimum, and its Huang–Rhys factor counts the phonons in its relaxation. A barrier on the curves is the least classical energy at which the two states meet, with the carrier at its band's edge. Tunnelling or a crossing off the line can make a real activation energy far lower, and a repulsive centre's field adds to it. Marcus's is (released − λ)²/4λ, for the mean relaxation energy λ, where the two are within twofold. A capture is inverted if it releases more than the final charge's relaxation energy. Light's energies are vertical ones, between the level and that band's edge. They're given where they lie in the gap and both charges keep the carrier on the defect, and don't show that it glows. A width is at half height, for a Gaussian. It takes one vibration along the line for all those in the cell, and so is narrower than they would give wherever soft and stiff ones both take part. A cross-section is for direct capture by many phonons alone, into one final structure, and is the coefficient over √(3kT/m), with the density-of-states mass. It leaves out capture through excited or hydrogen-like states, other vibrations, Auger capture and light, so a real one can be far larger. The carrier is taken to be in its band, though many oxides trap holes by themselves. A host's atom between the sites, with an empty site beside it, has sometimes just swung aside by about 1 Å, with its bonds whole. A small v is a vacancy.", "band_gap_eV": {"HSE06": 8.11, "DD-r²SCAN": 10.15, "HISS": 9.45, "r²SCAN": 7.15}, "level_above_valence_band_eV": {"HSE06": 7.53, "DD-r²SCAN": 8.92, "HISS": 8.2, "r²SCAN": 6.56}, "distance_between_the_minima_u½Å": {"HSE06": 1.48, "DD-r²SCAN": 1.54, "HISS": 1.51, "r²SCAN": 1.54}, "longest_move_of_an_atom_Å": {"HSE06": 0.12, "DD-r²SCAN": 0.13, "HISS": 0.13, "r²SCAN": 0.14}, "part_of_each_relaxation_energy_from_ions_beyond_the_cell_eV": 0.39, "states": [{"charge": -1, "net_spin_μB": 4, "structure_in_HSE06": "One Fe lies on a 6-fold site of Al, with 6 O at 1.95 to 2.16 Å.", "relaxation_energy_eV": {"HSE06": 1.17, "DD-r²SCAN": 1.24, "HISS": 1.23, "r²SCAN": 1.16}, "phonon_energy_meV": {"HSE06": 56, "DD-r²SCAN": 56, "HISS": 57, "r²SCAN": 54}, "Huang_Rhys_factor": {"HSE06": 18.0, "DD-r²SCAN": 19.0, "HISS": 18.0, "r²SCAN": 18.0}}, {"charge": -2, "net_spin_μB": 3, "structure_in_HSE06": "One Fe lies on a 6-fold site of Al, with 6 O at 2.02 to 2.29 Å.", "relaxation_energy_eV": {"HSE06": 1.15, "DD-r²SCAN": 1.21, "HISS": 1.2, "r²SCAN": 1.07}, "phonon_energy_meV": {"HSE06": 53, "DD-r²SCAN": 53, "HISS": 54, "r²SCAN": 51}, "Huang_Rhys_factor": {"HSE06": 18.0, "DD-r²SCAN": 19.0, "HISS": 19.0, "r²SCAN": 17.0}}], "electron_capture": {"reaction": "Fe_Al(-1) + e⁻ → Fe_Al(-2)", "centre": "repulsive", "energy_released_eV": {"HSE06": 0.58, "DD-r²SCAN": 1.23, "HISS": 1.24, "r²SCAN": 0.59}, "barrier_on_the_curves_eV": {"HSE06": 0.07, "DD-r²SCAN": 0.0, "HISS": 0.0, "r²SCAN": 0.06}, "Marcus's_barrier_eV": {"HSE06": 0.07, "DD-r²SCAN": 0.0, "HISS": 0.0, "r²SCAN": 0.06}, "absorbed_light_that_frees_the_carrier_eV": {"HSE06": 1.75, "DD-r²SCAN": 2.47, "HISS": 2.47, "r²SCAN": 1.75}, "doubts_on_the_cross_section": "The coupling along the line is very weak, as it is where symmetry forbids it, so other vibrations, or a band just past the edge, may carry the capture. The coupling is that of one of several orbitals of nearly the same energy, so the carrier's own may differ. With the coupling at Fe_Al(-1) instead, HSE06 gives 7.2e-22 cm².", "direct_multiphonon_cross_section_at_300_K_cm²": {"HSE06": 3.9e-20, "DD-r²SCAN": 3.8e-19, "HISS": 3.7e-19, "r²SCAN": 6.5e-20}, "its_range_among_the_hybrids_in_decades": 1.0, "in_HSE06": {"coupling_eV_per_u½Å": 0.0037, "coupling_taken_at": "Fe_Al(-2)", "Sommerfeld_factor_at_300_K": 0.011, "coefficient_at_300_K_cm³_per_s": 7.4e-13, "cross_section_cm²": {"150 K": 8.8e-21, "450 K": 8.6e-20}, "its_activation_energy_near_300_K_eV": 0.05}}, "hole_capture": {"reaction": "Fe_Al(-2) + h⁺ → Fe_Al(-1)", "centre": "attractive", "energy_released_eV": {"HSE06": 7.53, "DD-r²SCAN": 8.92, "HISS": 8.2, "r²SCAN": 6.56}, "barrier_on_the_curves_eV": {"HSE06": "over 2.5", "DD-r²SCAN": "over 2.5", "HISS": "over 2.5", "r²SCAN": "over 2.5"}, "Marcus's_barrier_eV": {"HSE06": "over 2.5", "DD-r²SCAN": "over 2.5", "HISS": "over 2.5", "r²SCAN": "over 2.5"}, "emitted_light_eV": {"HSE06": 6.36, "DD-r²SCAN": 7.68, "HISS": 6.98, "r²SCAN": 5.4}, "its_width_at_0_K_eV": {"HSE06": 0.68, "DD-r²SCAN": 0.7, "HISS": 0.7, "r²SCAN": 0.67}, "absorbed_light_that_frees_the_carrier_eV": {"DD-r²SCAN": 10.13, "HISS": 9.41}, "doubts_on_the_cross_section": "In HSE06 the capture releases over three times its relaxation energy, where one vibration gives far too little, and other routes usually take over. An attractive centre often captures much faster through its hydrogen-like states.", "direct_multiphonon_cross_section_at_300_K_cm²": {"HSE06": "under 1e-24", "DD-r²SCAN": "under 1e-24", "HISS": "under 1e-24", "r²SCAN": "under 1e-24"}, "in_HSE06": {"coupling_eV_per_u½Å": 0.0095, "coupling_taken_at": "Fe_Al(-1)", "Sommerfeld_factor_at_300_K": 31.0}}, "agreement_between_methods": {"the_level_lies": {"in the gap's upper half": "HSE06, DD-r²SCAN, HISS and r²SCAN"}, "the_lower_barrier_on_the_curves_is": {"the electron's": "HSE06, DD-r²SCAN, HISS and r²SCAN"}, "the_electron's_capture_is": {"not inverted": "HSE06 and r²SCAN", "inverted": "DD-r²SCAN and HISS"}, "the_hole's_capture_is": {"inverted": "HSE06, DD-r²SCAN, HISS and r²SCAN"}, "range_of_λ_among_the_hybrids_as_percent_of_its_mean": 6}, "atoms_in_HSE06": {"orbital_that_takes_the_carrier": "By Löwdin's projections at x = 0.5 and one k-point, which can make like atoms differ, it has 94% on Fe1 (mostly d), and 0% on the half of the atoms that is furthest from the defect.", "bonds_and_near_distances_that_change_most_Å_from_-1_to_-2": ["O4–Fe1 2.144 → 2.286", "O5–Fe1 2.145 → 2.286", "O6–Fe1 2.162 → 2.286", "Al3–O9 2.015 → 2.093", "O7–Al2 2.017 → 2.093", "Al1–O8 2.019 → 2.093"], "columns": "atom | place at x = 0, in Å from the defect's middle | move to x = 1, in Å | moments at x = 0 and 1, in μB | Bader charges likewise", "nearest_atoms": ["Fe1 | 0.00 0.00 0.00 | 0.00 0.03 0.12 | 3.57 2.73 | 1.44 0.82", "O1 | -1.02 -1.47 0.78 | -0.06 -0.08 0.01 | 0.08 0.03 | -1.66 -1.70", "O2 | 1.83 -0.10 0.78 | 0.07 -0.02 0.01 | 0.05 0.03 | -1.67 -1.70", "O3 | -0.79 1.67 0.78 | -0.04 0.08 0.00 | 0.05 0.03 | -1.67 -1.70", "O4 | 0.79 -1.28 -1.52 | -0.01 -0.02 -0.04 | 0.05 0.03 | -1.68 -1.71", "O5 | 0.74 1.34 -1.50 | 0.03 0.03 -0.06 | 0.06 0.03 | -1.68 -1.71", "O6 | -1.53 0.01 -1.53 | -0.01 0.01 -0.04 | 0.04 0.03 | -1.68 -1.71", "Al1 | 2.37 -1.33 -0.59 | -0.06 0.03 0.00 | 0.01 0.01 | 2.59 2.59", "Al2 | -2.37 -1.34 -0.60 | 0.06 0.03 0.01 | 0.01 0.01 | 2.59 2.59", "Al3 | -0.01 2.75 -0.59 | 0.01 -0.06 -0.01 | 0.01 0.01 | 2.59 2.59", "O7 | -3.16 -2.63 0.73 | -0.04 -0.02 0.01 | 0.00 0.00 | -1.72 -1.72", "O8 | 3.89 -1.38 0.73 | 0.03 -0.02 0.01 | 0.00 0.00 | -1.72 -1.72", "O9 | -0.72 4.10 0.73 | 0.00 0.04 0.01 | 0.00 0.00 | -1.72 -1.72"]}, "curves_in_HSE06": {"columns": "x | Q in u½Å | the cell's energy in eV above its own minimum, of Fe_Al(-1) | of Fe_Al(-2). Brackets mark a point that the curve leaves out, as one charge's electrons are changing their state there or before it, and a dash one that wasn't obtained.", "points": ["-1.72 | -2.54 | 2.607 | –", "-1.27 | -1.88 | 1.407 | –", "-0.84 | -1.25 | 0.607 | –", "-0.42 | -0.62 | 0.146 | (1.490)", "0.00 | 0.00 | 0.000 | 0.752", "0.25 | 0.37 | 0.051 | 0.421", "0.50 | 0.74 | 0.200 | 0.186", "0.75 | 1.11 | 0.443 | 0.046", "1.00 | 1.48 | 0.778 | 0.000", "1.43 | 2.12 | 1.568 | 0.138", "1.91 | 2.82 | 2.721 | 0.595", "2.40 | 3.54 | 4.211 | 1.394", "2.92 | 4.32 | 6.110 | 2.591"]}, "host_crystal": {"primitive_cell_Å": ["-4.7596 0.0000 0.0000", "2.3798 -4.1219 0.0000", "-2.3798 1.3740 4.3321"], "supercell_matrix": [[-2, -3, -1], [0, 2, -1], [3, 0, -1]], "nearest_image_Å": 12.7, "means_over_directions_in_r²SCAN": {"optical_permittivity": 3.1, "static_permittivity": 10.1, "mean_longitudinal_optical_phonon_meV": 108}, "masses_of_one_band_and_valley_in_HSE06": {"electron": {"density_of_states": 0.38, "harmonic_mean": 0.38}, "hole": {"density_of_states": 2.1, "harmonic_mean": 0.9}}}, "run_times": ["HSE06 relaxation and search for lower electronic states in our DFT code, 3 runs (190 atoms): 50 to 76 s each on one H100.", "HSE06 in our DFT code: both charges' relaxations, the points of both curves, and the searches for lower electronic states (190 atoms): 400 s on one H100.", "HSE06 relaxation of the perfect supercell, and band edges in the primitive cell, in our DFT code (190 atoms): 22 s on one H200.", "HSE06 electron–phonon couplings with the band edges in our DFT code (190 atoms): 189 s on one H100.", "DD-r²SCAN in our DFT code: both charges' relaxations, the points of both curves, and the searches for lower electronic states (190 atoms): 577 s on one H100.", "DD-r²SCAN relaxation of the perfect supercell, and band edges in the primitive cell, in our DFT code (190 atoms): 14 s on one H200.", "HISS in our DFT code: both charges' relaxations, the points of both curves, and the searches for lower electronic states (190 atoms): 429 s on one H100.", "HISS relaxation of the perfect supercell, and band edges in the primitive cell, in our DFT code (190 atoms): 28 s on one H200.", "r²SCAN in our DFT code: both charges' relaxations, the points of both curves, and the searches for lower electronic states (190 atoms): 2,543 s on 32 vCPUs (AMD EPYC 9755).", "r²SCAN relaxation of the perfect supercell, and band edges in the primitive cell, in our DFT code (190 atoms): 12 s on 32 vCPUs (AMD EPYC)."]}